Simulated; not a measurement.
{"formula": "CoPd3", "space_group": "Imm2", "property": "relaxed structure and formation energy", "method": {"name": "r²SCAN", "program": "dft", "known_error": "On magnetic metals in our tests, it missed measured formation enthalpies by 0.08 eV per atom and volumes by 2% on average. Its competing phases and elements may have used any of our builds. Put on one zero, their energies agreed within 0.13 meV per atom in nine of ten, but about one magnetic run in fifty ended in another state."}, "notes": ["A learned potential took the relaxation's first steps, and DFT finished it. No distortion of lower symmetry was looked for, except any that an order of spins or orbitals brings, so the crystal may be unstable against one.", "The hull is built from a list of measured and predicted phases of these elements, in the same method. Most of those were relaxed by a learned potential and then loosely by DFT, which in a few left the potential's cell as it was.", "In our tests the cohesive energies of 22 transition metals missed by 0.4 eV per atom on average, and a compound carries its elements' errors in proportion.", "The states at the Fermi level are averaged over about 0.1 eV.", "A label such as Pd1 counts that element's sites, in the structure's order.", "The formation energy is relative to ferromagnetic fcc Co (lower in r²SCAN than its usual form) and fcc Pd (ferromagnetic in r²SCAN, unlike the real metal; the moments lower that metal by about 10 meV per Pd atom).", "r²SCAN puts the magnetic metals Cr, Fe and Co too low in energy beside many of their compounds, so one that has been made can seem unstable, most of all where that element is among its competing phases. In our tests, the formation energies of CoSb, Co₂P, Zr₂Co, HfCo₂, FeGe, FeSi and Cr₃Si lay about 0.1 to 0.2 eV per atom above measured ones, but those of Pt's alloys with Cr or Fe (CrPt₃, FePt, FePt₃ and Fe₃Pt) lay about as far below.", "r²SCAN can give a metal moments that are too large, or that the real one lacks, and can choose the wrong order."], "caution": "Some of these results are doubtful; see the notes after them.", "values": {"formation_energy_eV_per_atom": 0.032, "energy_above_hull_meV_per_atom": 55, "cohesive_energy_eV_per_atom": 4.23, "band_gap_eV": 0.0, "states_at_fermi_level_per_eV_per_atom": 0.75, "unenhanced_sommerfeld_coefficient_mJ_per_K2_per_mol_of_atoms": 1.77, "density_g_per_cm3": 10.98, "volume_Å3_per_atom": 14.3, "magnetic_order": "ferromagnetic", "kind_of_order_is_decided_in_this_method": false, "net_moment_μB_per_formula_unit": 3.05, "dimensions_of_bonding": 3, "is_polar": true, "nearest_neighbours_Å": {"Co–Pd": 2.63}, "neighbours": {"Co": "10 Pd (4 at 2.63, 2 at 2.64 and 4 at 2.82 Å) and 2 Co at 2.74 Å [anticuboctahedron]", "Pd1": "4 Co (2 at 2.64 and 2 at 2.82 Å) and 8 Pd (2 at 2.72, 2 at 2.74 and 4 at 2.77 Å) [anticuboctahedron]", "Pd2": "3 Co (2 at 2.63 and 1 at 2.82 Å) and 9 Pd (1 at 2.72, 6 at 2.74 and 2 at 2.77 Å) [anticuboctahedron]"}, "lowest_mixture_of_other_formulas": [{"formula": "CoPd2", "space_group": "I4/mmm", "share_of_atoms": 0.625, "formation_energy_eV_per_atom": -0.025, "structure_is_from": "Alexandria"}, {"formula": "CoPd8", "space_group": "I4/mmm", "share_of_atoms": 0.375, "formation_energy_eV_per_atom": -0.021, "structure_is_from": "OQMD"}], "energy_above_that_mixture_meV_per_atom": 55}, "measured": ["Measured on Pd3Co (phase not stated): saturation moment per atom 0.85 μB (extrapolated to 0 K and infinite field, magnetic induction).", "Measured on CoPd3 (phase not stated): saturation moment per atom 0.84 μB."], "structure": {"cell": {"a": 2.739, "b": 8.855, "c": 4.718}, "sites": [["Co", "2a", 0, 0, 0], ["Pd", "2b", 0, 0.5, 0.0223], ["Pd", "4d", 0, 0.2615, 0.6596]], "relaxed_in": "r²SCAN", "before_relaxation": {"source": "a calculated one from the Alexandria database", "space_group": "Imm2", "cell": {"a": 2.759, "b": 8.912, "c": 4.717}, "sites": [["Co", "2a", 0, 0, 0], ["Pd", "2b", 0, 0.5, 0.0199], ["Pd", "4d", 0, 0.2616, 0.6513]]}}, "notes_on_the_results": {"notes": ["Another structure of this formula, one from Alexandria in space group P4/mmm, lies 50 meV per atom below the crystal. That structure has a formation energy of −0.019 eV per atom and 14.1 Å³ per atom, and is listed with 4 atoms in its primitive cell. On its own mesh of k-points, that structure's gap is zero in r²SCAN.", "The magnetic order is undecided, since the lowest states are too close to rank with confidence."]}, "run_times": {"relaxation_and_ground_state": ["The learned potential PET-OMat, first guess at the structure, which DFT may not use (4 atoms): 10 s on 4 vCPUs (Intel Xeon).", "r²SCAN single point, 6 runs (4 atoms, spin-polarised): from 20 s (160 k-points) to 2.1 min (960 k-points, light settings) on 4 vCPUs, summing to 7.8 min.", "r²SCAN relaxation, 4 runs (4 atoms, spin-polarised): from 24 s (648 k-points, 2 steps) to 10 min (3,888 k-points, 8 steps) on 16 vCPUs (Intel Xeon), summing to 17 min.", "r²SCAN single point, 2 runs (light settings): 14 s (4 atoms, 784 k-points) and 31 s (8 atoms, 392 k-points, spin-polarised) on 4 vCPUs (Intel Xeon).", "r²SCAN single point, 12 runs (spin-polarised): from 15 s (8 atoms, 480 k-points, light settings) to 7.8 min (16 atoms, 1,152 k-points) on 16 vCPUs, summing to 29 min.", "r²SCAN relaxation, 6 runs (spin-polarised): from 20 s (8 atoms, 400 k-points, 6 steps) to 7.4 min (16 atoms, 1,152 k-points, 4 steps) on 16 vCPUs, summing to 17 min.", "r²SCAN single point with band energies, 2 runs (4 atoms, 3,645 k-points, bands at 493 k-points, spin-polarised): 2.4 min each on 16 vCPUs (Intel Xeon).", "Together these used 19 vCPU-hours."]}}